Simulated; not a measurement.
{"formula": "Cs2ThTe3", "space_group": "C2/m", "property": "electric field gradients and quadrupole couplings", "method": {"name": "r²SCAN+rVV10", "program": "dft", "known_error": "In our tests on 74 crystals, 83 quadrupole couplings of various elements lay typically 10% from the measured ones, and within 25% four times in five, though small ones can be far off."}, "notes": ["The gradients are for atoms at rest. Vzz is the tensor's principal value of largest size. A coupling is the size of eQVzz/h, for the isotope's tabulated quadrupole moment Q (Stone, IAEA, INDC(NDS)-0833, 2021). A site's number counts its element's sites in the structure's order.", "Spin–orbit coupling is left out, which can move the gradients at and beside Th and Te. In our tests it moved some heavy elements' by next to nothing, and Bi's in Bi₂Se₃ by over half.", "We haven't compared a gradient at Th with measurement, so the known error doesn't cover it.", "The remaining notes are on the crystal's structure and ground state.", "The gap in r²SCAN+rVV10 is typically 20 to 30% too narrow, by our tests.", "With spin–orbit coupling a gap in r²SCAN+rVV10 is usually too narrow, so it needn't be nearer the real one than the gap without."], "structure": {"cell": {"a": 8.427, "b": 14.518, "c": 9.257, "beta": 107.7}, "sites": [["Cs", "2a", 0, 0, 0], ["Cs", "2d", 0, 0.5, 0.5], ["Cs", "4g", 0, 0.3529, 0], ["Th", "4h", 0, 0.1687, 0.5], ["Te", "4i", 0.1848, 0, 0.6958], ["Te", "8j", 0.2379, 0.1919, 0.2944]], "relaxed_in": "r²SCAN+rVV10", "starting_structure": "a calculated one, made by putting other elements into a structure from the Materials Project or the Crystallography Open Database and relaxing it with the learned potential PET-OMat"}, "values": {"sites": {"Cs1": {"Vzz_1e21_V_per_m2": -11.1, "asymmetry": 0.4, "Vzz_axis": "at 17° to its shortest bond (to Te)", "isotope": "133Cs", "quadrupole_coupling_size_MHz": 0.919, "highest_NQR_line_MHz": 0.194}, "Cs2": {"Vzz_1e21_V_per_m2": 6.39, "asymmetry": 0.24, "Vzz_axis": "at 64° to its shortest bond (to Te)", "isotope": "133Cs", "quadrupole_coupling_size_MHz": 0.53, "highest_NQR_line_MHz": 0.113}, "Cs3": {"Vzz_1e21_V_per_m2": -8.58, "asymmetry": 0.2, "Vzz_axis": "at 40° to its shortest bond (to Te)", "isotope": "133Cs", "quadrupole_coupling_size_MHz": 0.711, "highest_NQR_line_MHz": 0.152}, "Th": {"Vzz_1e21_V_per_m2": -2.18, "asymmetry": 0.48, "isotope": "229Th", "quadrupole_coupling_size_MHz": 164, "highest_NQR_line_MHz": 47.2}, "Te1": {"Vzz_1e21_V_per_m2": -3.63, "asymmetry": 0.75}, "Te2": {"Vzz_1e21_V_per_m2": -3.47, "asymmetry": 0.31}}}, "ground_state": {"method": "r²SCAN+rVV10", "program": "dft", "energy_above_hull_meV_per_atom": 0, "magnetic_order": "none"}, "run_times": {"this_property": ["r²SCAN+rVV10 single point with electric field gradients (12 atoms, 84 k-points): 21 s on 16 vCPUs (Intel Xeon)."]}}